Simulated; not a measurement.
{"formula": "Y2ZnGe", "space_group": "P2_1/m", "property": "plasma frequency and Fermi velocity", "method": {"name": "r²SCAN", "program": "The DFT code and BoltzTraP2 26.3.1", "known_error": "In our tests on 28 metals, its plasma frequencies missed the measured ones by 13% in the median and were mostly too high, most of all in the magnets Fe and FeSn, at 1.7 and 2.6 times the measured."}, "notes": ["BoltzTraP2 interpolated the bands from 818 irreducible k-points. The sums over the Fermi surface are at 300 K, without spin–orbit coupling. The plasma frequency is Drude's, unscreened. All electrons are taken to have one mean free path λ, which isn't calculated. Correlations that make electrons heavier are left out.", "These are the figures of the magnetic order that is given, and can change much with that order."], "caution": "The crystal's structure or ground state is in some doubt; see the notes after the results.", "values": {"plasma_frequency_eV": 2.72, "rms_fermi_velocity_1e5_m_per_s": 3.34, "resistivity_times_mean_free_path_1e-16_ohm_m2": 23.7, "lowest_plasma_frequency_eV": 2.29, "highest_plasma_frequency_eV": 2.99, "resistivity_times_mean_free_path_along_best_axis_1e-16_ohm_m2": 19.7, "resistivity_times_mean_free_path_along_worst_axis_1e-16_ohm_m2": 32.0, "spin_polarisation_of_current_percent": 32}, "structure": {"cell": {"a": 5.803, "b": 4.074, "c": 8.34, "beta": 108.99}, "sites": [["Y", "2e", 0.2106, 0.25, 0.4287], ["Y", "2e", 0.7117, 0.25, 0.9302], ["Zn", "2e", 0.639, 0.25, 0.286], ["Ge", "2e", 0.1389, 0.25, 0.7882]], "relaxed_in": "r²SCAN", "starting_structure": "a calculated one from the Alexandria database"}, "ground_state": {"method": "r²SCAN", "program": "dft", "energy_above_hull_meV_per_atom": 49, "magnetic_order": "ferromagnetic", "kind_of_order_is_decided_in_this_method": false}, "notes_on_the_results": {"notes": ["The plasma frequency is 2.99 eV along b, 2.82 at 21° from [101] and 2.29 along [10−1], with a root mean square of 2.72.", "The resistivity times λ is 19.7 × 10⁻¹⁶ Ω m² along b, 22.3 at 24° from the normal to the bc plane and 32.0 at 4° from [10−1], with a harmonic mean of 23.7.", "The mean plasma frequency is 2.21 eV for the majority spin and 1.59 eV for the minority spin, which add in squares. In these sums the two spins have 0.37 and 0.22 states per eV and atom, with root-mean-square velocities of 3.42 and 3.20 × 10⁵ m/s. With one relaxation time, the current's spin polarisation is 32%, in favour of the majority spin.", "The remaining notes are on the crystal's structure and ground state.", "DFT often gives a metal weak moments that the real one lacks, so this one's may not be real."]}, "run_times": {"this_property": ["r²SCAN single point with band energies, 5 runs (8 atoms, 480 k-points, spin-polarised): from 27 s (bands at 112 k-points) to 49 s (bands at 818 k-points) on 16 vCPUs (AMD EPYC), summing to 2.9 min.", "BoltzTraP2, band interpolation and Boltzmann transport, 3 runs (8 atoms, 13 bands): from 4 s (112 irreducible k-points) to 7 s (818 irreducible k-points) on 4 vCPUs (AMD EPYC), summing to 16 s.", "Together these used 47 vCPU-minutes."]}}